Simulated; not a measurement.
{"formula": "CoIn(BO3)2", "space_group": "R-3", "property": "dielectric response", "method": {"name": "r²SCAN+U (U = 2.3 eV on Co) perturbation theory, at 0 K", "program": "dft", "known_error": "In our tests against measurements, in r²SCAN without a U, electronic permittivities under 5, in transition metals' compounds, were typically 10% off (4 crystals), and static ones under 20 were 4% off (85, mostly measured at room temperature)."}, "notes": ["The indices and the reflectance, at normal incidence, hold well below the gap and above the vibrations, and the polarisability is by Clausius and Mossotti's relation. A single permittivity is a mean over directions, and the single index and the reflectance follow from the mean electronic permittivity. The principal indices are listed lowest first, and the birefringence is their spread.", "Tensors have x along a and y in the plane of a and b, and a Born tensor is that of the atom at its site's listed position, with a row for each direction of the field.", "The listed frequencies are harmonic, at Γ and transverse, with each degenerate set given once. Stability away from Γ wasn't calculated.", "The remaining notes are on the crystal's structure and ground state.", "In a compound of low-spin Fe, Co or Ni without moments, the gap in r²SCAN+U can be too wide as well as too narrow."], "values": {"static_permittivity": 8.72, "electronic_permittivity": 4.42, "ionic_permittivity": 4.29, "refractive_index": 2.1, "principal_refractive_indices": [1.957, 2.173, 2.173], "birefringence": 0.216, "reflectance_below_the_gap": 0.126, "electronic_polarisability_Å3_per_formula_unit": 11.6, "static_permittivity_tensor": [[9.09, 0, 0], [0, 9.09, 0], [0, 0, 7.96]], "electronic_permittivity_tensor": [[4.72, 0, 0], [0, 4.72, 0], [0, 0, 3.83]], "born_charges_e": [{"site": "Co", "mean": 2.58, "tensor": [[2.71, 0.13, 0], [-0.13, 2.71, 0], [0, 0, 2.32]]}, {"site": "In", "mean": 3.74, "tensor": [[3.55, -0.1, 0], [0.1, 3.55, 0], [0, 0, 4.12]]}, {"site": "B", "mean": 2.3, "tensor": [[3.05, 0.36, 0], [-0.36, 3.05, 0], [0, 0, 0.8]]}, {"site": "O", "mean": -1.82, "tensor": [[-2.04, -0.67, -0.53], [-0.42, -2.08, 0.14], [-0.37, 0.11, -1.34]]}], "infrared_active_frequencies_cm-1": [188, 216, 294, 360, 469, 476, 690, 725, 957, 1237], "permittivity_that_each_adds": [1.35, 1.0, 0.01, 0.03, 0.12, 0.71, 0.15, 0.22, 0.0, 0.7], "other_optical_frequencies_cm-1": [277, 359, 431, 501, 673, 745, 941, 1266], "highest_polar_longitudinal_frequency_cm-1": 1375}, "structure": {"cell": {"a": 4.638, "c": 14.679}, "sites": [["Co", "3a", 0, 0, 0], ["In", "3b", 0, 0, 0.5], ["B", "6c", 0, 0, 0.2599], ["O", "18f", 0.0247, 0.3846, 0.4101]], "relaxed_in": "r²SCAN+U (U = 2.3 eV on Co)", "starting_structure": "a calculated one from the Alexandria database"}, "ground_state": {"method": "r²SCAN+U", "program": "dft", "energy_above_hull_meV_per_atom": 29, "magnetic_order": "none"}, "notes_on_the_results": {"notes": ["Of the 4.29 that the ions add to the mean permittivity, 1.35 comes from the vibration at 188 cm⁻¹ (kinetic energy 51% In, 34% O and 12% Co), 1.00 from that at 216 cm⁻¹ (51% In and 41% O) and 0.71 from that at 476 cm⁻¹ (50% Co and 39% O). The polar vibrations' mean frequency, weighted by what each adds and taken over inverse squares, is 257 cm⁻¹.", "The lowest optical vibration's kinetic energy is 51% In, 34% O and 12% Co, and the highest one's 73% B and 27% O.", "The structure's symmetry forbids piezoelectricity.", "The remaining notes are on the crystal's structure and ground state.", "The crystal's relaxation began in space group P-1 with 10 atoms in the primitive cell, and ended within 0.03 Å of the higher symmetry of space group R-3."]}, "run_times": {"this_property": ["r²SCAN+U DFPT Γ-point phonons, permittivity and Born charges with their ground state (10 atoms, 168 k-points, further k-points of its own for the field's response): 40 s on 16 vCPUs (Intel Xeon)."]}}